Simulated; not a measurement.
{"formula": "C3H11MnNO8P2", "space_group": "P-1", "property": "electric field gradients and quadrupole couplings", "method": {"name": "r²SCAN+U+rVV10 (U = 1.7 eV on Mn)", "program": "dft", "known_error": "In our tests on 74 crystals, none a known magnet or with a U, 83 quadrupole couplings lay typically 10% from the measured ones, but small ones can be far off, and in four salts with nearly degenerate d orbitals Fe's Mössbauer splittings were mostly 1.6 to 3 times too large."}, "notes": ["The gradients are for atoms at rest. Vzz is the tensor's principal value of largest size. A coupling is the size of eQVzz/h, for the isotope's tabulated quadrupole moment Q (Stone, IAEA, INDC(NDS)-0833, 2021). A site's number counts its element's sites in the structure's order.", "The gradients are those of the magnetic state, whose order, uneven filling of the orbitals or slight distortion can give a site a gradient or an asymmetry that the structure's symmetry forbids. Where it makes a site's atoms differ, the largest is given. An NQR line leaves out the hyperfine field of that order, which would split it.", "Our tests had no ²H, and no ¹⁴N in a molecule. Where water or a CH₃, NH₃ or NH₄ group turns, a measured coupling is an average, and can be far smaller.", "The remaining notes are on the crystal's structure and ground state.", "In our tests on oxides of divalent Mn or Ni, the gap in r²SCAN with a U was mostly too narrow, by up to 1.8 eV.", "r²SCAN+U+rVV10 can choose the wrong magnetic order, or give one to a crystal that really has none."], "caution": "Some of these results are doubtful; see the notes after them.", "values": {"sites": {"N": {"Vzz_1e21_V_per_m2": 2.4, "asymmetry": 0.27, "isotope": "14N", "quadrupole_coupling_size_MHz": 1.18, "highest_NQR_line_MHz": 0.968}, "H1": {"Vzz_1e21_V_per_m2": 2.76, "asymmetry": 0.06, "isotope": "2H", "quadrupole_coupling_size_MHz": 0.191, "highest_NQR_line_MHz": 0.146}, "H2": {"Vzz_1e21_V_per_m2": 2.81, "asymmetry": 0.04, "isotope": "2H", "quadrupole_coupling_size_MHz": 0.194, "highest_NQR_line_MHz": 0.148}, "H3": {"Vzz_1e21_V_per_m2": 2.51, "asymmetry": 0.03, "isotope": "2H", "quadrupole_coupling_size_MHz": 0.174, "highest_NQR_line_MHz": 0.132}, "H4": {"Vzz_1e21_V_per_m2": 2.66, "asymmetry": 0.07, "isotope": "2H", "quadrupole_coupling_size_MHz": 0.184, "highest_NQR_line_MHz": 0.141}, "H5": {"Vzz_1e21_V_per_m2": 3.03, "asymmetry": 0.01, "isotope": "2H", "quadrupole_coupling_size_MHz": 0.209, "highest_NQR_line_MHz": 0.158}, "H6": {"Vzz_1e21_V_per_m2": 2.04, "asymmetry": 0.15, "isotope": "2H", "quadrupole_coupling_size_MHz": 0.141, "highest_NQR_line_MHz": 0.111}, "H7": {"Vzz_1e21_V_per_m2": 2.74, "asymmetry": 0.05, "isotope": "2H", "quadrupole_coupling_size_MHz": 0.189, "highest_NQR_line_MHz": 0.144}, "H8": {"Vzz_1e21_V_per_m2": 2.85, "asymmetry": 0.01, "isotope": "2H", "quadrupole_coupling_size_MHz": 0.197, "highest_NQR_line_MHz": 0.148}, "H9": {"Vzz_1e21_V_per_m2": 3.59, "asymmetry": 0.11, "isotope": "2H", "quadrupole_coupling_size_MHz": 0.248, "highest_NQR_line_MHz": 0.193}, "H10": {"Vzz_1e21_V_per_m2": 3.51, "asymmetry": 0.11, "isotope": "2H", "quadrupole_coupling_size_MHz": 0.243, "highest_NQR_line_MHz": 0.189}, "H11": {"Vzz_1e21_V_per_m2": 2.36, "asymmetry": 0.22, "isotope": "2H", "quadrupole_coupling_size_MHz": 0.163, "highest_NQR_line_MHz": 0.132}, "Mn": {"Vzz_1e21_V_per_m2": -2.68, "asymmetry": 0.92, "Vzz_axis": "towards a neighbouring O", "isotope": "55Mn", "quadrupole_coupling_size_MHz": 21.4, "highest_NQR_line_MHz": 5.73}, "C1": {"Vzz_1e21_V_per_m2": 1.2, "asymmetry": 0.99}, "C2": {"Vzz_1e21_V_per_m2": 3.51, "asymmetry": 0.26}, "C3": {"Vzz_1e21_V_per_m2": 3.85, "asymmetry": 0.17}, "P1": {"Vzz_1e21_V_per_m2": 3.7, "asymmetry": 0.47}, "P2": {"Vzz_1e21_V_per_m2": -1.14, "asymmetry": 0.72}, "O1": {"Vzz_1e21_V_per_m2": 7.96, "asymmetry": 0.37, "isotope": "17O", "quadrupole_coupling_size_MHz": 4.93, "highest_NQR_line_MHz": 1.44}, "O2": {"Vzz_1e21_V_per_m2": 10.5, "asymmetry": 0.79, "isotope": "17O", "quadrupole_coupling_size_MHz": 6.49, "highest_NQR_line_MHz": 1.78}, "O3": {"Vzz_1e21_V_per_m2": 8.06, "asymmetry": 0.17, "isotope": "17O", "quadrupole_coupling_size_MHz": 4.99, "highest_NQR_line_MHz": 1.49}, "O4": {"Vzz_1e21_V_per_m2": 7.71, "asymmetry": 0.33, "isotope": "17O", "quadrupole_coupling_size_MHz": 4.77, "highest_NQR_line_MHz": 1.4}, "O5": {"Vzz_1e21_V_per_m2": 7.91, "asymmetry": 0.43, "isotope": "17O", "quadrupole_coupling_size_MHz": 4.89, "highest_NQR_line_MHz": 1.42}, "O6": {"Vzz_1e21_V_per_m2": 8.15, "asymmetry": 0.62, "isotope": "17O", "quadrupole_coupling_size_MHz": 5.05, "highest_NQR_line_MHz": 1.42}, "O7": {"Vzz_1e21_V_per_m2": -12.8, "asymmetry": 0.88, "isotope": "17O", "quadrupole_coupling_size_MHz": 7.92, "highest_NQR_line_MHz": 2.14}, "O8": {"Vzz_1e21_V_per_m2": 15.7, "asymmetry": 0.97, "isotope": "17O", "quadrupole_coupling_size_MHz": 9.71, "highest_NQR_line_MHz": 2.58}}}, "structure": {"cell": {"a": 5.546, "b": 8.867, "c": 9.581, "alpha": 92.91, "beta": 104, "gamma": 98.36}, "sites": [["N", "2i", 0.1817, 0.1978, 0.225], ["H", "2i", 0.0926, 0.9863, 0.8835], ["H", "2i", 0.0933, 0.0778, 0.662], ["H", "2i", 0.1018, 0.2435, 0.3016], ["H", "2i", 0.1982, 0.0318, 0.4191], ["H", "2i", 0.1498, 0.2578, 0.1356], ["H", "2i", 0.2288, 0.7063, 0.0209], ["H", "2i", 0.2238, 0.9904, 0.1309], ["H", "2i", 0.3727, 0.2133, 0.2711], ["H", "2i", 0.387, 0.5876, 0.8992], ["H", "2i", 0.4195, 0.3446, 0.9565], ["H", "2i", 0.4523, 0.0562, 0.6482], ["Mn", "2i", 0.3847, 0.4023, 0.6194], ["C", "2i", 0.0979, 0.9506, 0.3265], ["C", "2i", 0.0956, 0.0307, 0.1886], ["C", "2i", 0.2186, 0.8065, 0.3426], ["P", "2i", 0.0734, 0.6465, 0.2033], ["P", "2i", 0.2247, 0.7475, 0.5261], ["O", "2i", 0.0462, 0.3081, 0.4697], ["O", "2i", 0.069, 0.7161, 0.0539], ["O", "2i", 0.2016, 0.404, 0.7967], ["O", "2i", 0.2479, 0.5299, 0.2265], ["O", "2i", 0.3506, 0.882, 0.6362], ["O", "2i", 0.391, 0.6215, 0.5428], ["O", "2i", 0.4548, 0.6825, 0.9618], ["O", "2i", 0.4765, 0.8313, 0.3314]], "relaxed_in": "r²SCAN+U+rVV10 (U = 1.7 eV on Mn)", "starting_structure": "a measured one from the Crystallography Open Database"}, "ground_state": {"method": "r²SCAN+U+rVV10", "program": "dft", "energy_above_hull_meV_per_atom": 112, "magnetic_order": "antiferromagnetic"}, "notes_on_the_results": {"notes": ["By Löwdin's projections, Mn's d orbitals hold 5.20 electrons, and dxy + dx²−y² − (dxz + dyz)/2 − dz² is −0.01, with z along the axis of Vzz. These counts move charge from anions to cations, so they compare only between sites with like neighbours, and to about 0.03 electron. A positive imbalance makes Vzz more positive, but uneven p orbitals, which aren't counted, often outweigh it.", "Where the asymmetry is near 1, Vzz's sign and axis say little."]}, "run_times": {"this_property": ["r²SCAN+U+rVV10 single point with electric field gradients (104 atoms, 54 k-points, spin-polarised): 2.7 min on 16 vCPUs (AMD EPYC).", "r²SCAN+U+rVV10 single point (104 atoms, 54 k-points, spin-polarised): 4.5 min on 16 vCPUs (Intel Xeon).", "Together these used 1.9 vCPU-hours."]}}